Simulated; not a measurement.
{"formula": "ZnCo2O4", "space_group": "Fd-3m", "property": "the optical frequencies, with the atoms that move in each", "method": {"name": "lattice dynamics at Γ, starting from the crystal as relaxed in PBE", "program": "our DFT code", "run_in": "PBE", "as_run": ["Our DFT code calculated the vibrations at Γ by perturbation theory in PBE, for the relaxed crystal."], "in_general": "The harmonic frequencies at the zone centre of the primitive cell are calculated in the ground state's own method and magnetic order, for a metal or an insulator. They leave out the longitudinal shift, anharmonicity and the rest of the zone, so they can't show that a crystal is stable. Against 15 or more crystals' measurements, r²SCAN's and HSE06's highest frequency was typically 2 or 3% off, more if soft. Our DFT code gives the force constants, or VASP the forces on displaced atoms, from which our own scripts take them. The scripts impose the crystal's symmetry and the acoustic sum rule, and find the modes."}, "notes": ["Our DFT code calculated the vibrations at Γ by perturbation theory in PBE, for the relaxed crystal."], "structure": {"origin_choice": 2, "cell": {"a": 8.152}, "sites": [["Zn", "8a", 0.125, 0.125, 0.125], ["Co", "16d", 0.5, 0.5, 0.5], ["O", "32e", 0.2647, 0.2647, 0.2647]], "relaxed_in": "PBE", "starting_structure": "a calculated one from the Materials Project"}, "values": {"lowest_optical_vibration_at_Γ_in_cm⁻¹": 171, "highest_vibration_at_Γ_without_the_longitudinal_shift_in_cm⁻¹": 673}, "notes_on_the_results": {"notes": ["Optical vibrations at Γ in cm⁻¹, each with the element that has the largest share of its kinetic energy: 171 (×3, 95% Zn), 190 (×3, 65% Zn), 235 (×3, 77% Co), 356 (×2, 98% Co), 372 (×3, 84% Co), 426 (×3, 100% O), 452 (×2, 100% O), 456 (100% Co), 491 (×3, 77% O), 491 (×3, 96% O), 502 (×2, 98% O), 551 (×3, 69% O), 583 (×3, 98% O), 611 (×3, 87% O), 652 (100% O), 673 (100% O). In a polar crystal these are the transverse frequencies.", "Each element's frequency in cm⁻¹, if one of its atoms moved in every primitive cell, all in step, with the other atoms held, as a root mean square over sites and directions: Zn 199, Co 359 and O 511. The root mean square of all the frequencies at Γ, with the three acoustic ones as zero, is 438 cm⁻¹."]}, "run_times": {"this_calculation": ["Our DFT code, PBE DFPT Γ-point phonons with their ground state (14 atoms, 7×7×7 k-mesh): 80 s on 16 vCPUs (AMD EPYC)."]}}